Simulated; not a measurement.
{"formula": "Li3SrCrN3", "space_group": "R-3", "property": "relaxed structure and formation energy", "method": {"name": "r²SCAN", "program": "dft", "known_error": "On compounds other than oxides and halides in our tests, it missed measured formation enthalpies by 0.06 eV per atom and volumes by 1.6% on average. Its competing phases and elements may have used any of our builds. Put on one zero, their energies agreed within 0.13 meV per atom in nine of ten, but about one magnetic run in fifty ended in another state."}, "notes": ["A learned potential took the relaxation's first steps, and DFT finished it. No distortion of lower symmetry was looked for, except any that an order of spins or orbitals brings, so the crystal may be unstable against one.", "The hull is built from a list of measured and predicted phases of these elements, in the same method. Most of those were relaxed by a learned potential and then loosely by DFT, which in a few left the potential's cell as it was.", "In our tests the cohesive energies of 22 transition metals missed by 0.4 eV per atom on average, and a compound carries its elements' errors in proportion.", "Our list of phases has no other structure of this formula, so none was compared.", "Its gap is called direct or indirect in the zone of the magnetic cell, which is twice as large as the crystal's primitive cell and folds its bands.", "r²SCAN can choose the wrong magnetic order, or give one to a crystal that really has none.", "r²SCAN puts the magnetic metals Cr, Fe and Co too low in energy beside many of their compounds, so this crystal's energy above the hull may be too high."], "caution": "Some of these results are doubtful; see the notes after them.", "structure": {"cell": {"a": 5.805, "c": 18.98}, "sites": [["Li", "18f", 0.0245, 0.3912, 0.3692], ["Sr", "6c", 0, 0, 0.1626], ["Cr", "6c", 0, 0, 0.4362], ["N", "18f", 0.005, 0.2935, 0.5906]], "relaxed_in": "r²SCAN", "before_relaxation": {"source": "a calculated one from the Open Quantum Materials Database", "space_group": "R-3", "cell": {"a": 5.815, "c": 18.91}, "sites": [["Li", "18f", 0.0251, 0.3925, 0.3692], ["Sr", "6c", 0, 0, 0.1626], ["Cr", "6c", 0, 0, 0.4365], ["N", "18f", 0.0054, 0.2959, 0.5906]]}}, "values": {"formation_energy_eV_per_atom": -0.817, "energy_above_hull_meV_per_atom": 12, "cohesive_energy_eV_per_atom": 3.87, "band_gap_eV": 0.45, "gap_is_direct": true, "least_direct_gap_eV": 0.45, "density_g_per_cm3": 3.64, "volume_Å3_per_atom": 11.54, "magnetic_order": "antiferromagnetic", "kind_of_order_is_decided_in_this_method": true, "net_moment_μB_per_formula_unit": 0.0, "dimensions_of_bonding": 3, "is_polar": false, "nearest_neighbours_Å": {"Cr–N": 1.76, "Li–N": 2.07, "Sr–N": 2.63}, "neighbours": {"Li": "4 N at 2.07 to 2.20 Å [LiN₄, with angles of 86 to 122°]", "Sr": "6 N (3 at 2.63 and 3 at 2.76 Å) [SrN₆ octahedron, angles 82 to 103°]", "Cr": "3 N at 1.76 Å and 1 Cr at 2.42 Å [CrN₃, with angles of 112°]", "N": "1 Cr at 1.76 Å, 4 Li at 2.07 to 2.20 Å and 2 Sr at 2.63 and 2.76 Å"}, "shortest_distances_of_other_pairs_Å": {"Li–Li": 2.36, "Li–Cr": 2.54, "Li–Sr": 3.07, "Sr–Sr": 3.36, "Sr–Cr": 3.54}, "lowest_mixture_of_other_formulas": [{"formula": "Li6CrN4", "space_group": "P4_2/nmc", "share_of_atoms": 0.688, "formation_energy_eV_per_atom": -0.79, "structure_is_from": "the Materials Project"}, {"formula": "Sr3CrN3", "space_group": "P6_3/m", "share_of_atoms": 0.292, "formation_energy_eV_per_atom": -0.982, "structure_is_from": "the Materials Project"}, {"formula": "Cr", "share_of_atoms": 0.021}], "energy_above_that_mixture_meV_per_atom": 12}, "notes_on_the_results": {"notes": ["Through its 4 N, Li shares edges with 3 Li, 2 Sr and 1 Cr, and corners with 6 Li (Li–N–Li 91 to 126°), 4 Sr and 2 Cr. Through its 6 N, Sr shares edges with 6 Li and 3 Sr, and corners with 12 Li and 6 Cr. Through its 3 N, Cr shares edges with 3 Li, and corners with 6 Li and 6 Sr.", "The formation energy is relative to bcc Li, fcc Sr (ferromagnetic in r²SCAN, unlike the real metal; the moments lower that metal by about 8 meV per Sr atom), antiferromagnetic bcc Cr and N₂ molecules.", "Without a U, the gap in r²SCAN of a compound with moments on an open d shell can be several times too narrow."]}, "run_times": {"relaxation_and_ground_state": ["The learned potential PET-OMat, first guess at the structure, which DFT may not use (16 atoms): 9 s on 4 vCPUs (AMD EPYC).", "r²SCAN single point, 7 runs (16 atoms): from 6 s (81 k-points, light settings) to 20 s (81 k-points, spin-polarised, light settings) on 4 vCPUs, summing to 79 s.", "r²SCAN single point, 17 runs (spin-polarised): from 7 s (32 atoms, 49 k-points, light settings) to 64 s (64 atoms, 64 k-points, light settings) on 16 vCPUs (Intel Xeon), summing to 5.3 min.", "r²SCAN relaxation (16 atoms, 100 k-points, spin-polarised, 6 steps): 10 s on 16 vCPUs (Intel Xeon).", "r²SCAN single point with band energies, 2 runs (32 atoms, 128 k-points, spin-polarised): 44 s (bands at 16 k-points) and 71 s (bands at 217 k-points) on 16 vCPUs (Intel Xeon).", "Together these used 2.1 vCPU-hours."]}}